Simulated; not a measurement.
{"formula": "In5As3Se3", "space_group": "Pmm2", "property": "Seebeck coefficient against doping and temperature", "of": {"carriers": "holes"}, "method": {"name": "Boltzmann equation at a constant relaxation time, on HSE06's bands with spin–orbit coupling, as our own script fitted them to its levels and r²SCAN's", "program": "The DFT code and BoltzTraP2 26.3.1", "known_error": "In our tests on 16 doped crystals with gaps under 1 eV in r²SCAN, it missed 66 measured coefficients by 20 μV/K in the median, and nine in ten by under 70. Our checks add no k-points between the lines that a note describes, so a value can occasionally be off by several times what they show, above all where many bands cross near an edge, as in a supercell."}, "notes": ["Each mass is that of one parabolic band with as many holes and the same conductivity or Seebeck coefficient. Those are of the holes alone, and count the undoped crystal's own among them.", "While one sign of carrier conducts, the coefficient depends on how the relaxation time changes with energy, and not on its length. The second set of values has scattering in proportion to the density of states, which in doped crystals missed measurements by more, nearly always falling short, and sometimes had the wrong sign.", "The highest power factor is sought among the dopings of 10¹⁷ to 10²¹ per cm³ that give the coefficient the carriers' own sign, and leave the Fermi level within 0.5 eV of the gap.", "Doping only moves the Fermi level in the static crystal's bands, which is crude at 10²¹ per cm³. Phonon drag and polarons are left out, and whether the crystal can be so doped or so heated isn't calculated."], "caution": "Some of these results are doubtful; see the notes after them.", "values": {"net_doping_per_cm3": [1e+18, 1e+19, 1e+20, 1e+21], "seebeck_coefficient_microvolt_per_K": {"300 K": [527, 330, 146, 41], "600 K": [617, 420, 229, 75], "900 K": [469, 470, 278, 105]}, "seebeck_coefficient_with_scattering_by_density_of_states_microvolt_per_K": {"300 K": [475, 282, 113, 27], "600 K": [550, 370, 180, 52], "900 K": [-498, 318, 229, 76]}, "seebeck_coefficient_by_axis_microvolt_per_K": {"a": {"300 K": [528, 331, 146, 41], "600 K": [618, 420, 229, 71], "900 K": [570, 469, 275, 96]}, "b": {"300 K": [null, null, null, null], "600 K": [null, null, null, null], "900 K": [-431, null, null, null]}, "c": {"300 K": [528, 331, 144, 33], "600 K": [611, 414, 221, 77], "900 K": [308, 467, 278, 125]}}, "conductivity_over_relaxation_time_1e18_per_ohm_m_s": {"300 K": [0.03, 0.3, 2.7, 21], "600 K": [0.025, 0.25, 2.4, 19], "900 K": [0.027, 0.23, 2.2, 18]}, "conductivity_over_relaxation_time_by_axis_1e18_per_ohm_m_s": {"a": {"300 K": [0.076, 0.75, 6.9, 53], "600 K": [0.064, 0.64, 6.2, 50], "900 K": [0.063, 0.57, 5.6, 46]}, "b": {"300 K": [null, null, null, null], "600 K": [null, null, null, null], "900 K": [0.0046, null, null, null]}, "c": {"300 K": [0.014, 0.14, 1.2, 7.9], "600 K": [0.011, 0.11, 1.1, 7.7], "900 K": [0.014, 0.098, 0.95, 7.8]}}, "undoped_seebeck_coefficient_microvolt_per_K": {"600 K": -585, "900 K": -394}, "undoped_seebeck_coefficient_with_scattering_by_density_of_states_microvolt_per_K": {"600 K": -685, "900 K": -445}, "undoped_seebeck_coefficient_by_axis_microvolt_per_K": {"a": {"600 K": -416, "900 K": -269}, "b": {"600 K": -745, "900 K": -508}, "c": {"600 K": -666, "900 K": -455}}, "undoped_conductivity_over_relaxation_time_1e18_per_ohm_m_s": {"600 K": 0.0012, "900 K": 0.033}, "undoped_conductivity_over_relaxation_time_by_axis_1e18_per_ohm_m_s": {"a": {"600 K": 0.0015, "900 K": 0.042}, "b": {"600 K": 0.0011, "900 K": 0.03}, "c": {"600 K": 0.001, "900 K": 0.029}}, "undoped_carriers_of_each_sign_per_cm3": {"600 K": 4300000000000000.0, "900 K": 1.3e+17}, "fermi_level_below_the_valence_band_top_eV": {"300 K": [-0.09, -0.03, 0.04, 0.23], "600 K": [-0.25, -0.13, 0.0, 0.22], "900 K": [-0.42, -0.24, -0.06, 0.21]}, "conductivity_mass_in_electron_masses": {"300 K": [0.93, 0.94, 1.0, 1.4], "600 K": [1.1, 1.1, 1.2, 1.4], "900 K": [1.2, 1.3, 1.3, 1.5]}, "seebeck_mass_in_electron_masses": {"300 K": [1.3, 1.3, 1.3, 1.4], "600 K": [1.3, 1.3, 1.3, 1.3], "900 K": [1.3, 1.3, 1.3, 1.3]}, "highest_power_factor_over_relaxation_time_1e10_W_per_m_K2_s": {"300 K": 5.8, "600 K": 15, "900 K": 23}, "doping_at_that_power_factor_per_cm3": {"300 K": 8e+19, "600 K": 3e+20, "900 K": 4e+20}, "seebeck_coefficient_at_that_power_factor_microvolt_per_K": {"300 K": 160, "600 K": 142, "900 K": 161}, "gap_of_these_bands_eV": 0.85}, "structure": {"cell": {"a": 4.221, "b": 12.622, "c": 5.993}, "sites": [["In", "1a", 0, 0, 0], ["In", "2g", 0, 0.3454, 0.0093], ["In", "2h", 0.5, 0.1721, 0.5038], ["As", "1c", 0.5, 0, 0.2573], ["As", "2g", 0, 0.1735, 0.7608], ["Se", "1b", 0, 0.5, 0.7416], ["Se", "2h", 0.5, 0.351, 0.2812]], "relaxed_in": "r²SCAN+rVV10", "starting_structure": "a calculated one, made by putting other elements into a structure from the Materials Project or the Crystallography Open Database and relaxing it with the learned potential PET-OMat"}, "ground_state": {"method": "r²SCAN+rVV10", "program": "dft", "energy_above_hull_meV_per_atom": 15, "magnetic_order": "none"}, "notes_on_the_results": {"notes": ["The bands are r²SCAN's, corrected by a fit to HSE06's own levels at 38 k-points. Near the edges the fit misses a point that is left out of it by about 3 meV, on average.", "The bands have a gap of 0.85 eV, against a gap of 0.42 eV in r²SCAN with spin–orbit coupling. HSE06 was made self-consistent on a thin k-mesh, which can widen a narrow gap by about 0.05 eV.", "The sums count the calculated bands' states within 1.2 eV of the band edges, with BoltzTraP2's limit on the Fermi function's argument (fd._FD_XMAX) set to 60. For the second set, our script finds the mean squared velocity at each energy in bins of 0.005 meV, on up to eight randomly shifted k-meshes.", "BoltzTraP2 interpolated the bands from 236 k-points that symmetry leaves distinct, and misses further points near the edges by about 1 meV. The crystal's lattice planes lie up to 12.6 Å apart, so each k-point near a band edge was put on a line of 12 across the zone, at right angles to those planes. As a check, the sums were repeated with lines of half as many, and with a Fourier series that is smoother from one line to the next, each time with other random shifts. That changes the given tables of Seebeck coefficients and conductivities by 5% or less, with a coefficient's size taken as at least 86 μV/K and at most 500. Any that it changes by over 5%, or doesn't give, is null, as is an axis's coefficient wherever its conductivity is. So is any mass or power factor that rests on one, or itself changes by over 10%, or whose best doping isn't settled. The values along an axis are null wherever it conducts under 2% as well as the best, since the fit's errors of a few meV can exceed the bands' own dispersion along it.", "The undoped crystal's own electrons and holes change the coefficient by 10 μV/K or more up to 10¹⁸ per cm³ at 900 K, and the second set's often at heavier doping and lower temperature too. Those values hang on the gap, and on giving electrons and holes the same relaxation time.", "The undoped values hang on the gap, and the coefficient above all on the assumption that electrons and holes have the same relaxation time. At 600 K they hold only for a perfect crystal, since a real one's defects can outnumber so few carriers. At 300 K so few carriers cross the gap that they aren't given.", "The values without an axis are for grains of all orientations side by side. It can conduct under 5% as well along b as it does at best, so the coefficient there is of little use, and a few carriers of the other sign can set it.", "The remaining notes are on the crystal's structure and ground state.", "In r²SCAN+rVV10, a gap as narrow as this crystal's is often half the real one, or less."]}, "run_times": {"this_property": ["r²SCAN single point, 2 runs (11 atoms): 13 s (32 k-points) and 19 s (150 k-points) on 4 vCPUs.", "r²SCAN single point with band energies, 2 runs (11 atoms, 72 k-points): 14 s (bands at 15 k-points) and 39 s (bands at 101 k-points) on 4 vCPUs.", "r²SCAN+SOC single point with band energies, 8 runs (11 atoms, 64 k-points): from 32 s (bands at 10 k-points) to 3.2 min (bands at 65 k-points) on 16 vCPUs, summing to 11 min.", "Gaussian-process model of a hybrid's correction to the bands, 3 runs: 2 s each on 4 vCPUs (AMD EPYC), summing to 6 s.", "HSE06+SOC single point with band energies, 3 runs (11 atoms, 18 k-points, light settings): from 2.7 min (bands at 9 k-points) to 4.1 min (bands at 12 k-points) on 32 vCPUs (AMD EPYC), summing to 9.8 min.", "BoltzTraP2, band interpolation and Boltzmann transport, 3 runs (11 atoms, 14 bands): from 24 s (236 irreducible k-points) to 47 s (188 irreducible k-points) on 4 vCPUs (AMD EPYC), summing to 1.8 min.", "Together these used 8.3 vCPU-hours."]}}